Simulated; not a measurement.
{"formula": "La3Al5S12", "space_group": "Ia-3d", "property": "Bader charges", "method": {"name": "r²SCAN, with Bader's analysis of the density", "program": "our DFT code", "known_error": "In our tests on over 100 crystals, our DFT code's and VASP's mean charges of an element differed by 0.01 e in the median, and by about 0.3 e at most, in perchlorates, where our DFT code's match a calculation with all the electrons."}, "notes": ["A Bader charge is not an oxidation state: in a salt it's usually smaller, and in an alloy it also counts how the atoms share the space.", "Our own script averages the atoms' charges, and gives any maximum of the density on a bond between two like atoms of a non-metal or metalloid to those atoms.", "The remaining notes are on the crystal's structure and ground state.", "The gap in r²SCAN is typically 20 to 30% too narrow, by our tests."], "values": {"mean_charges_e": {"La": 1.97, "Al": 2.36, "S": -1.48}, "mean_basin_volumes_Å3": {"La": 20.5, "Al": 5.1, "S": 29.2}}, "structure": {"cell": {"a": 15.182}, "sites": [["La", "24c", 0.125, 0, 0.25], ["Al", "16a", 0, 0, 0], ["Al", "24d", 0.375, 0, 0.25], ["S", "96h", 0.0315, 0.0538, 0.6475]], "relaxed_in": "r²SCAN", "starting_structure": "a calculated one from the Open Quantum Materials Database"}, "ground_state": {"method": "r²SCAN", "program": "our DFT code", "energy_above_hull_meV_per_atom": 0, "magnetic_order": "none"}, "run_times": {"this_property": ["Our DFT code, r²SCAN single point with Bader charges (80 atoms, 3×3×3 k-mesh): 38 s on 16 vCPUs (AMD EPYC)."]}}